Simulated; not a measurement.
{"film": "amorphous In–Ga–Zn oxide (In:Ga:Zn = 2:2:1)", "defect": "one added H", "method": "Plane-wave PAW DFT in VASP 6.6.1, with the potentials In_d, Ga_d_GW, Zn, O and H, at 450 eV, in a periodic amorphous cell of about 72 metal atoms, made self-consistent at the one k-point (¼, ¼, ¼). Each run begins with a rough one in PBEsol, which in a charged cell gives a BRMIX warning, as it starts from neutral atoms. Every run is a single point at a structure that r²SCAN relaxed in our DFT code, in a cell that a learned potential had quenched. A defect's structure is a minimum from a search about one site. It needn't be the lowest there, nor its charge the stable one. The cell has one defect for about 100 O, and a uniform background cancels any charge. Its O are matched to the perfect film's by the least movement, which also names any vacant site, and a distance from the defect is from the nearest of that site and its H. r²SCAN and LAK are meta-GGAs, and HSE06 is a screened hybrid. A shift is a core electron's binding energy, as XPS sees it, less its element's mean in the perfect cell. An initial-state shift has no hole, and is that of the depth of r²SCAN's 1s level, for the metals too. A shift with the hole comes from the cost in total energy of taking an electron from one atom's O 1s, In 3d, Ga 2p or Zn 2p shell and out of the cell, while the valence electrons relax, without spin, and the atoms and the other core electrons are held. That cost less the 1s level's depth is set against its mean over eight O, or two atoms of that metal, drawn at random from the perfect cell, and the difference is added to the initial-state shift. A defect's cell is aligned with the perfect one on the levels of the half of the atoms that lie furthest from the defect. The atoms described are any hydroxyl's O, the nearest metal to any H on metal and, where electrons are trapped, the nearby metal or pair of metals whose spheres gain most s electrons in r²SCAN. Beside an H, those must also match the metals that hold the electrons in our DFT code. If that leaves no O or no metal, the most changed one is added, which is that within 4 Å whose 1s level the defect moves most, up or down. In, Ga and Zn count as bonded to O within 2.65, 2.35 and 2.5 Å, and to H within 2.45, 2.2 and 2.25, and H to O within 1.3.", "film's_making": "The film is modelled by 8 cubic, periodic and stoichiometric cells of 168 atoms, with no surface and no hydrogen of their own. A learned potential cooled each from a melt, at 10 K/ps from 1,900 to 700 K, at no pressure. r²SCAN relaxed the cells to zero pressure, though a cube keeps a shear stress of about 1 GPa, and aged them: it put a vacancy (neutral, and +2) or a proton at each O, or a hydride beside each metal atom, relaxed, undid that and relaxed again, and kept any form that was over 0.04 eV lower with no O–O or metal–metal bond. A wider search can still find lower ones. A sputtered or ALD film isn't made so, and its structure may differ.", "known_errors": "An initial-state shift can have the wrong sign beside a defect: in our first 450 or so defects, r²SCAN's hole added 0.4 to 1.0 eV at a hydroxyl, and took 0.3 to 1.0 eV from a metal with trapped electrons, 0.2 ± 0.1 from a hydride's metal and 0.1 ± 0.2 from an O beside a vacancy. Beside a charged defect that was alone, with no free carriers, the shifts would be roughly 0.2 eV higher for each positive charge and lower for each negative one, which can be 100% of them, and that isn't added. The few drawn atoms leave the zero of the shifts with a hole unsure by about 0.04 eV, or 8% of a shift of 0.5 eV. In five defects' cells, a cutoff of 600 eV or four k-points moved r²SCAN's shifts by at most 0.01 eV, or 2% of their mean size. Between gases, such shifts were within about 5% of those of PySCF with all electrons, though each metal had only two or three gases. No larger cell was tried, and no second code has repeated a film.", "lab_check": "Against hydroxyls' measured O 1s shifts in eight crystalline hydroxides and oxyhydroxides, r²SCAN's were 14% (0.16 eV) off on average, mostly too small, which passes our bar of 25%. LAK's and HSE06's were 12% off. In amorphous InGaZnO₄, ZnGa₂O₄ and ZnAl₂O₄, seven separations of O 1s from a metal's line, less the same in that metal's own oxide, were 92% (0.23 eV) off in r²SCAN, which misses that bar, though the sources themselves scatter by 0.1 to 0.3 eV. The shifts of metal–metal bonds in GaSe and InSe had the right sign and were 33% too small, but are too few for a test. No shift at a vacancy or a hydride was checked.", "series": "XPS shifts: added H atoms in amorphous In–Ga–Zn oxide (In:Ga:Zn = 2:2:1)", "cell": {"name": "cell 4, site 80", "atoms_with_no_defect": "In28 Ga28 Zn14 O98", "side_Å": 13.07, "film's_density_g/cm³": 5.88}, "charge": "−1", "hydrogen_is": "a hydroxyl", "atoms_within_4_Å_of_the_defect_or_described_below,_by_their_numbers_in_this_cell,_xyz_in_Å": "H 168: 0.00 0.00 0.00; O 92: -0.39 -0.77 -0.47; O 80: 1.27 0.74 1.16; Ga 47: -2.18 -1.38 -0.02; Ga 30: 0.23 2.28 1.30; In 21: 0.70 -2.38 0.88; O 123: -0.63 2.55 -0.35; In 4: -0.06 -0.41 -2.64; O 127: 2.04 0.13 -1.80; O 155: -2.70 -0.23 1.27; Ga 31: -1.50 -0.05 2.68; O 73: -0.08 -1.24 2.83; In 22: 3.07 0.78 0.05; O 115: -1.05 1.73 2.53; O 99: -1.34 -2.93 0.69; O 74: -2.17 -0.04 -2.64; O 103: 2.22 -2.61 -0.48; Ga 51: 0.21 3.05 -1.97; In 24: 2.14 -0.31 2.99; O 150: 0.27 1.74 -3.33; O 128: 2.40 -2.24 2.17; In 16: 3.69 -1.97 4.73", "about_this_form": ["In r²SCAN this form's highest filled level lies over the conduction edge or within 0.3 eV of it, so in a larger cell the band may take its electrons.", "Its H is bonded as at charge +1, and metals nearby trap the two further electrons. Except in Ga-rich films with no In, such forms nearly always lie over their site's form at +1 in HSE06, even with the Fermi level at the conduction edge."], "atoms": [{"line": "O 1s of atom 92", "is": "a hydroxyl's O", "neighbours_(and_how_many_O_each_metal_has)": "Ga at 1.94 Å (4 O), In at 2.23 Å (6 O), In at 2.36 Å (6 O); H at 0.984 Å", "from_the_defect_Å": 0.98, "in_the_perfect_film": "Ga at 1.85 Å (4 O), In at 2.09 Å (6 O), In at 2.11 Å (6 O)", "moved_from_there_Å": 0.17, "initial-state_shift_in_r²SCAN_eV": 1.58, "of_which_the_change_from_the_perfect_film_eV": 1.81, "shift_with_the_hole_eV": {"r²SCAN": 2.14, "LAK": 2.29, "HSE06": 2.2}}, {"line": "In 3d of atom 16", "is": "a metal with a share of the trapped electrons", "neighbours": "O at 2.11, 2.13 and 2.18 Å; nearest metal In at 2.87 Å", "from_the_defect_Å": 6.32, "in_the_perfect_film": "O at 2.00, 2.02, 2.08 and 2.10 Å; nearest metal Zn at 3.18 Å", "moved_from_there_Å": 0.47, "s_electrons_gained_in_r²SCAN": 0.15, "initial-state_shift_in_r²SCAN_eV": 0.03, "of_which_the_change_from_the_perfect_film_eV": -0.28, "shift_with_the_hole_eV": {"r²SCAN": -0.67, "LAK": -0.7, "HSE06": -0.73}}, {"line": "In 3d of atom 24", "is": "a metal with a share of the trapped electrons", "neighbours": "O at 2.12, 2.16, 2.23, 2.29 and 2.41 Å; nearest metal In at 2.87 Å", "from_the_defect_Å": 3.69, "in_the_perfect_film": "O at 2.08, 2.12, 2.13, 2.24, 2.28 and 2.32 Å; nearest metal In at 3.01 Å", "moved_from_there_Å": 0.37, "s_electrons_gained_in_r²SCAN": 0.07, "initial-state_shift_in_r²SCAN_eV": 0.43, "of_which_the_change_from_the_perfect_film_eV": 0.33, "shift_with_the_hole_eV": {"r²SCAN": -0.08, "LAK": -0.12, "HSE06": -0.13}}], "other_atoms_within_4_Å": {"columns": "the atom (and its neighbours), its distance from the defect in Å, its initial-state shift in r²SCAN, and the change in that from the perfect film, in eV", "rows": ["O 80 (In2Ga) 1.87 0.60 0.83", "Ga 47 (4 O) 2.58 0.86 0.62", "Ga 30 (4 O) 2.63 0.47 0.45", "In 21 (6 O) 2.63 0.09 0.20", "O 123 (Ga2Zn) 2.65 0.48 0.19", "In 4 (6 O) 2.67 0.44 0.26", "O 127 (In4) 2.73 0.06 -0.08", "O 155 (Ga2Zn) 2.99 0.65 0.26", "Ga 31 (4 O) 3.08 0.40 0.06", "O 73 (In3Ga) 3.09 0.81 0.03", "In 22 (5 O, was 6 O) 3.17 0.39 0.44", "O 115 (InGa2) 3.24 0.63 0.10", "O 99 (InGa2Zn) 3.29 0.43 0.35", "O 74 (InGaZn) 3.42 0.25 0.17", "O 103 (In3, was In4) 3.46 -0.88 -0.83", "Ga 51 (4 O) 3.64 0.18 0.05", "O 150 (In3Ga) 3.76 0.21 -0.05", "O 128 (In4) 3.94 -0.28 -0.27"]}, "initial-state_shifts_in_r²SCAN_of_the_cell's_97_O_other_than_a_hydroxyl's": {"mean_change_from_the_perfect_film_of_the_11_within_4_Å_eV": 0.06, "greatest_eV": {"here": 0.88, "at_the_same_sites_in_the_perfect_film": 0.83}, "number_over_+0.8_eV": {"here": 3, "at_the_same_sites_in_the_perfect_film": 1}}, "rough_addition_to_the_shifts_beside_the_defect_if_it_were_alone,_with_no_background_or_free_carriers,_as_a_point_charge_in_the_film's_calculated_static_permittivity_eV": -0.21, "mean_seconds_for_one_hole_on_16_vCPUs,_with_the_last_two_starting_from_r²SCAN's_orbitals": {"the start in PBEsol": 228, "r²SCAN": 450, "LAK": 557, "HSE06": 2653}, "run_times": ["r²SCAN ground state, with core levels and field gradients, in VASP, 2 runs (168 to 169 atoms): 670 to 1,163 s each on 16 vCPUs (AMD EPYC, Intel Xeon).", "single points with a core hole in r²SCAN, then LAK, then HSE06, in VASP, 3 runs (169 atoms): 3,076 to 4,768 s each on 16 vCPUs (AMD EPYC).", "LAK ground state, with core levels and field gradients, in VASP (169 atoms): 817 s on 16 vCPUs (AMD EPYC).", "HSE06 ground state, with core levels and field gradients, in VASP (169 atoms): 3,114 s on 16 vCPUs (AMD EPYC)."]}